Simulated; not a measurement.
{"formula": "SrBi2O4", "space_group": "C2/m", "property": "point defect", "of": {"defect": "La on Sr's site"}, "method": {"name": "HSE06 supercell at one k-point, with the atoms relaxed from where r²SCAN+rVV10 left them after a search in PBEsol, and corrected for its size, with r²SCAN+rVV10's changes of energy in a larger supercell of 140 atoms", "program": "VASP 6.6.1, with our DFT code for the band gap and the permittivities, and pydefect 0.10.1 for the correction", "known_error": "Twenty donors' levels were 0.13 eV from measured ones on average, but the eight deeper than 0.1 eV were 0.3 off and the worst 1.2; those tests had no larger supercell and no relaxation in the hybrid."}, "notes": ["Charges from +1 to −1 were calculated, in a supercell of 56 atoms whose images lie 10.5 Å apart. There, at one mean-value k-point, away from Γ, VASP relaxed 15 defect structures with PBEsol, and then, with r²SCAN+rVV10, the best at each charge that the defect held. A relaxation stops, often at its first step in the second functional, once it is predicted to gain under 4 meV more in the first or 8 meV in the second, and that gain is counted. One that runs out of steps may have up to 50 meV left. The size correction (after Kumagai and Oba) uses a static permittivity of 9 to 26 by axis.", "Only the nearest neighbours are listed, so longer bonds may be left out.", "A shallow level's depth isn't the hybrid's own, since the model takes its mass and permittivity from the study in r²SCAN. In such a compound of Bi, HSE06's gap may be too wide as well as too narrow, and the levels' depths err with it.", "The remaining notes are on the crystal's structure and ground state.", "Without spin–orbit coupling, a wide gap in r²SCAN+rVV10 of an oxide of Bi is typically within about 10% of the measured edge of absorption.", "With spin–orbit coupling a gap in r²SCAN+rVV10 is usually too narrow, so it needn't be nearer the real one than the gap without."], "caution": "Some of these results are doubtful; see the notes after them.", "structure": {"cell": {"a": 19.22, "b": 4.328, "c": 5.991, "beta": 93.55}, "sites": [["Sr", "4i", 0.2349, 0, 0.2605], ["Bi", "4i", 0.101, 0, 0.8121], ["Bi", "4i", 0.4248, 0, 0.7258], ["O", "4i", 0.0914, 0, 0.1713], ["O", "4i", 0.2056, 0, 0.8501], ["O", "4i", 0.3267, 0, 0.5764], ["O", "4i", 0.4057, 0, 0.0739]], "relaxed_in": "r²SCAN+rVV10", "starting_structure": "a calculated one from the Materials Project"}, "values": {"host_band_gap_eV": 3.78, "stable_charges": [1, 0], "further_charges_may_be_stable": true, "transition_levels": [{"charges": "+1/0", "above_valence_band_eV": 3.75, "below_conduction_band_eV": 0.03, "kind": "shallow donor"}]}, "ground_state": {"method": "r²SCAN+rVV10", "program": "our DFT code", "energy_above_hull_meV_per_atom": 0, "magnetic_order": "none"}, "notes_on_the_results": {"notes": ["VASP then relaxed the perfect cell and two of the defect's structures in HSE06, on the same lattice but without dispersion forces. The perfect cell's atoms moved by up to 0.07 Å, which gained 0.13 eV, and the defect's structures were given the same moves beforehand. The valence-band top is the perfect cell's highest level, moved by r²SCAN's step from its k-point to the true top. The gap of 3.78 eV is HSE06's by our DFT code on r²SCAN's structure, plus the 0.05 eV by which relaxing widened it at the cell's k-point. These values leave out spin–orbit coupling, which narrows the ground state's gap by 0.17 eV.", "With r²SCAN+rVV10, VASP also relaxed the states that are stable or nearly so in a larger supercell, of 140 atoms whose images lie 14.5 Å apart, and corrected them likewise. That changed their energies by −0.01 eV at +1. HSE06 wasn't run in that cell, and its energies at those charges are given the same changes.", "As the Fermi level rises through the gap, the defect's charge goes from +1 to 0. (+1/0) is shallow: no deeper state of its electron was found, and a hydrogen-like model with a calculated band mass of 0.46 free-electron masses binds it by roughly 0.034 eV. No negative state was found to be stable in the gap.", "Counting from the valence-band top, the study from r²SCAN+rVV10's energies, in HSE06's gap of 3.73 eV on r²SCAN's structure, has (+1/0) shallow, about 0.034 eV from the conduction-band bottom by a hydrogen-like model.", "At a charge of +1, it has 7 O at 2.38 to 2.78 Å, where Sr had 7 O at 2.47 to 2.80 Å.", "In HSE06 some of the charge is in a band at a charge of 0, so that state is left out.", "The defect's own relaxation in HSE06 gained 0.01 eV at +1.", "Where La has a partly filled d or f shell, its levels are less sure, since its starting structures and spins come from semilocal functionals, and a hybrid too can misplace such a shell. At a charge of −1 the extra electrons spread widely from each of the search's usual starting structures that settled in PBEsol, whose conduction band lies too low. So four distorted starting structures were relaxed again at a k-point where that band lies 0.39 eV higher. None gave a settled structure with those electrons localised in the gap. A DX centre isn't ruled out.", "These further numbers aren't settled. A state at a charge of 0 isn't counted, since some of the charge is in a band. If it is counted, then by HSE06's own states, at +1 and 0, (+1/0) lies 0.31 eV below the conduction-band bottom. The energy of so spread an electron depends on the cell. At its one k-point, the perfect crystal's lowest empty level lies 0.03 eV above the conduction-band bottom, and the electron gains up to 0.13 eV by exchange with itself."]}, "run_times": {"this_property": ["Our DFT code, r²SCAN single point, 2 runs (14 atoms): 7 s (36 k-points) and 18 s (160 k-points) on 4 vCPUs (AMD EPYC).", "Our DFT code, r²SCAN single point with band energies (14 atoms, 36 k-points, bands at 94 k-points): 7 s on 16 vCPUs (AMD EPYC).", "Our DFT code, r²SCAN single point with band energies, 3 runs (14 atoms): from 8 s (100 k-points, bands at 4 k-points) to 13 s (36 k-points, bands at 32 k-points) on 4 vCPUs (AMD EPYC), summing to 32 s.", "Our DFT code, HSE06 single point with band energies (14 atoms, 25 k-points, bands at 9 k-points): 52 s on 16 vCPUs (AMD EPYC).", "Our DFT code, r²SCAN DFPT Γ-point phonons, permittivity and Born charges with their ground state (14 atoms, 36 k-points, further k-points of its own for the field's response): 56 s on 4 vCPUs (AMD EPYC 9R45).", "pydefect, finite-size charge corrections, 16 runs: 2 to 4 s each on 4 vCPUs (AMD EPYC), summing to 43 s.", "Its runs, timed or not, include those on the perfect crystal, and the semilocal search for the defect's structures."]}}